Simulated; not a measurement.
{"title": "First ligand exchange, on amorphous HfO₂ with 6.7 OH per nm²: InMe₃ binds at O–H and loses Me as CH₄", "sort": "first ligand exchange", "process": "Steps of this sort occur in a precursor's half-cycle of atomic layer deposition. These molecules and this surface are one of many combinations that were calculated for comparison, and need not be a working process.", "equation": "O–H* + InMe₃ → O–InMe₂* + CH₄", "notation": "A star marks what is bound to the surface. Me is methyl.", "surface": "amorphous HfO₂ with 6.7 OH per nm²", "molecules": ["InMe₃, trimethylindium (TMIn)", "CH₄, methane"], "series": [{"series": "on several surfaces: InMe₃ binds at X–H and loses Me as CH₄", "what_changes": "the surface", "here": "amorphous HfO₂ with 6.7 OH per nm²"}, {"series": "on amorphous HfO₂ with 6.7 OH per nm²: MMe₃ binds at O–H and loses Me as CH₄", "what_changes": "the central atom M", "here": "In"}], "method": {"slab": "The slab was cut from a glass that the learned potential PET-MAD-S 1.6 quenched from the melt, and that r²SCAN+rVV10 relaxed to zero stress. Its lower part is held, and carries three split water molecules. That potential placed the water, and annealed the slab, and r²SCAN+rVV10 then chose among several forms. This is one patch of 1.2 nm² of one glass, whose sites differ from each other and from other patches'. For this record DFT relaxed all but the 49 held atoms of the slab's 105 (Hf₂₈H₁₄O₆₃), in a periodic cell of 11.05 by 10.82 Å at 92° (1.19 nm²) that is 30 Å high. Any DFT that went into making the slab beforehand, as for its lattice constants, was done in our DFT code, another plane-wave PAW code.", "dft": "Plane-wave PAW DFT in VASP 6.6.1, with a cutoff of 500 eV, the Γ point alone, Gaussian smearing of 0.01 eV and a dipole correction. Each gas is one molecule in a box, at the same cutoff. The PAW datasets are VASP's C_GW_new, H_GW, Hf_sv_GW, In_d and O_GW_new, whose projectors are applied in real space on slabs. Structures were converged on r²SCAN+rVV10's own forces, to 0.03 eV/Å unless a doubt says otherwise, by our optimiser, in which a learned potential only chooses the next point. Each energy is then a single point from a fresh start, with its total moment held at a whole number. Where a closed shell on a slab had orbitals that polarise easily, or a narrow gap, a start with opposed moments was tried too, and a triplet if that won, if the gap was narrow or, in r²SCAN+rVV10, if one atom had filled and empty levels close together. A molecule with a small gap was tried at other total moments. Other methods began from r²SCAN+rVV10's moments, and on a slab kept an open shell's total. The lowest state is given, and that search can miss a lower one. The values in HSE06-D3(BJ), rev-vdW-DF2 and RPBE are such single points on r²SCAN+rVV10's structures, and not those methods' own minima or saddles. RPBE has no dispersion term, so can put a state that dispersion binds, as it does a large adsorbed molecule, far too high. Short launches in RPBE start each run, seed its spins, and print the charges of r²SCAN+rVV10's orbitals, which they then hold still. Their energies and forces, of which VASP can warn, aren't used.", "search": "Paths were searched with the potential PET-MAD (PET-MAD-S 1.6, learned from r²SCAN without spin), with D3(BJ) added. From 32 choices of reacting atoms it relaxed 216 poses with the bonds half made, tried to climb from 32 of them to saddles, and drove the bonds from 20 other starts, and found 49 paths, repeats included. The choices were of these sorts: at an OH bonded to one Hf, with that group's own hydrogen; at an OH bonded to two Hf, with that group's own hydrogen; at an OH bonded to one Hf, with the proton of a neighbour, an OH bonded to one Hf; at an OH bonded to one Hf, with the proton of a neighbour, an OH bonded to two Hf; at an OH bonded to two Hf, with the proton of a neighbour, an OH bonded to two Hf; at an OH bonded to two Hf, with that group's own hydrogen, from a start that also touches an OH bonded to one Hf; at an OH bonded to one Hf, with that group's own hydrogen, from a start that also touches an OH bonded to two Hf; at an OH bonded to two Hf, with that group's own hydrogen, from a start that also touches an O atom bonded to three Hf. A second learned potential made 190 further searches for saddles and relaxed 200 poses of the adsorbed gas. 10 of the lowest paths were then tried in DFT. The record gives one that runs downhill from the gas if there is one, and otherwise the lowest, preferring those without side reactions. Each saddle has a negative curvature in DFT, and was followed down on both sides. A lower path, or another reaction altogether, may exist. Any barrier between the gas and the path's start wasn't searched for in DFT.", "zero_point_terms": "They are harmonic, from the vibrations of 20 atoms at and around the reacting bonds, with all the others held. Each is for r²SCAN+rVV10's own states, and needn't suit a method whose value is between others. DFT's are from central differences of 0.03 Å, which soften the turning of an X–H, so that a free H₂'s or HF's reads up to about 200i cm⁻¹. "}, "known_errors": ["This sort of step missed our check against measurements. Against 4 measured apparent activation energies, of silanes with silica's OH and of water with Al–CH₃, with zero-point terms added, r²SCAN+rVV10 was off by 0.27 eV on average (31% of their mean size), and too low in 2. On the same structures the error was 0.26 eV (30%) in HSE06-D3(BJ), 0.28 eV (33%) in rev-vdW-DF2, 0.48 eV (56%) in RPBE. Of 5 differences over 0.3 eV between those cases, r²SCAN+rVV10 had the right sign in 3, and was off by 0.45 eV (55%) on average. One reference was measured in supercritical CO₂, and one is our slope through two measured rates. No barrier of a metal precursor, or on a nitride, was checked. As a rough test of energies, one molecule's ligand exchanges in r²SCAN+rVV10 released this share of a whole cycle's measured heat, which includes the film's condensation: 72% for Al₂O₃. These checks, and any counts of repeated searches, are from calculations in our DFT code, another code. On our DFT code's structures for 81 cases, VASP's barriers and energies differed from that code's by a mean 0.016 eV in r²SCAN+rVV10 (1.4% of their mean size), by 0.009 eV or less in HSE06-D3(BJ) and RPBE (under 1%), and by 0.031 eV in rev-vdW-DF2 (3%). In the 38 quickest of 64 cases that were repeated whole, r²SCAN+rVV10's values differed by a median 0.013 eV (1%). But three of those searches ended with another path or site, and had values up to fourfold, or 1.5 eV, apart.", "In 97 random steps of this kind, searched with one potential, a second search with twice the tries found a path more than 0.1 eV lower, or one with no barrier, in 16, where barriers averaged 0.9 eV. Three slower ones hadn't ended, and neither search can find a mechanism that wasn't among its routes.", "In our DFT code, a finer k-mesh moved barriers and reaction energies by under 0.01 eV on average (under 1%), and by 0.17 eV at most.", "Energies are electronic ones, extrapolated to no smearing, with no zero-point, thermal or entropy terms and no spin–orbit coupling. They hold for this slab and coverage, and the slab's size wasn't varied for this case."], "reacting_bonds": {"site_and_mechanism": "at an OH bonded to two Hf, with that group's own hydrogen, from a start that also touches an O atom bonded to three Hf", "bonds_to_form": ["H98–C111", "In106–O97"], "bonds_to_break": ["O97–H98", "In106–C111"], "pairs_that_the_search_drew_together": ["In106–O78"]}, "outcome": "One saddle was found on the path.", "values": [{"quantity": "barrier", "definition": "The energy of the saddle less that of the adsorbed complex. The path itself starts 0.04 eV above the latter, and no barrier between those two was calculated.", "eV": {"r²SCAN+rVV10": 0.45, "HSE06-D3(BJ)": 0.51, "rev-vdW-DF2": 0.37, "RPBE": 0.8}, "agreement": "The slab's 3 methods with dispersion span 0.14 eV, or 31% of r²SCAN+rVV10's value.", "zero_point_term_to_add_eV": {"r²SCAN+rVV10": -0.11}}, {"quantity": "saddle's energy from the gas", "definition": "The energy of the saddle less that of the reactants apart. It's negative where the saddle lies below the gas's level.", "eV": {"r²SCAN+rVV10": -0.72, "HSE06-D3(BJ)": -0.74, "rev-vdW-DF2": -0.55, "RPBE": 0.73}, "agreement": "The slab's 3 methods with dispersion agree on the sign, and span 0.19 eV, or 26% of r²SCAN+rVV10's value. RPBE, without dispersion, has the opposite sign to r²SCAN+rVV10.", "zero_point_term_to_add_eV": {"r²SCAN+rVV10": -0.07}}, {"quantity": "reverse barrier", "definition": "The energy of the saddle less that of the path's end.", "eV": {"r²SCAN+rVV10": 1.56, "HSE06-D3(BJ)": 1.57, "rev-vdW-DF2": 1.51, "RPBE": 1.71}, "agreement": "The slab's 3 methods with dispersion span 0.06 eV, or 4% of r²SCAN+rVV10's value.", "zero_point_term_to_add_eV": {"r²SCAN+rVV10": -0.11}}, {"quantity": "adsorption energy", "definition": "The energy of the adsorbed complex less that of the reactants apart. It's negative where the gas binds, before it reacts. Only places near the reacting sites were searched.", "eV": {"r²SCAN+rVV10": -1.17, "HSE06-D3(BJ)": -1.26, "rev-vdW-DF2": -0.92, "RPBE": -0.07}, "agreement": "The slab's 3 methods with dispersion agree on the sign, and span 0.34 eV, or 29% of r²SCAN+rVV10's value. RPBE, without dispersion, has the same sign as r²SCAN+rVV10.", "zero_point_term_to_add_eV": {"r²SCAN+rVV10": 0.04}}, {"quantity": "reaction energy", "definition": "The energy of the products apart less that of the reactants apart. It's negative where the step releases energy. The surface after was relaxed from this path's end, and may not be in its lowest form.", "eV": {"r²SCAN+rVV10": -2.08, "HSE06-D3(BJ)": -2.1, "rev-vdW-DF2": -1.89, "RPBE": -1.06}, "agreement": "The slab's 3 methods with dispersion agree on the sign, and span 0.21 eV, or 10% of r²SCAN+rVV10's value. RPBE, without dispersion, has the same sign as r²SCAN+rVV10.", "zero_point_term_to_add_eV": {"r²SCAN+rVV10": 0.02}}, {"quantity": "reaction energy to the lowest product found", "definition": "The same equation's energy, to the lowest product of a separate search over sites and conformers, which a learned potential proposed and DFT relaxed. No path to that product was calculated. This case's series take this value. Its route or site, before it relaxed: at an OH bonded to two Hf, with that group's own hydrogen. In it O72 is bonded to Hf74, Hf55 and In106; In106 is bonded to C115, O72, C111 and O103.", "eV": {"r²SCAN+rVV10": -2.14, "HSE06-D3(BJ)": -2.14, "rev-vdW-DF2": -1.97, "RPBE": -1.34}, "agreement": "The slab's 3 methods with dispersion agree on the sign, and span 0.17 eV, or 8% of r²SCAN+rVV10's value. RPBE, without dispersion, has the same sign as r²SCAN+rVV10."}, {"quantity": "reaction energy before anything leaves", "definition": "The energy of the path's end less that of the reactants apart.", "eV": {"r²SCAN+rVV10": -2.28, "HSE06-D3(BJ)": -2.32, "rev-vdW-DF2": -2.06, "RPBE": -0.98}, "agreement": "The slab's 3 methods with dispersion agree on the sign, and span 0.26 eV, or 11% of r²SCAN+rVV10's value. RPBE, without dispersion, has the same sign as r²SCAN+rVV10.", "zero_point_term_to_add_eV": {"r²SCAN+rVV10": 0.04}}, {"quantity": "desorption energy of what leaves", "definition": "The energy of the products apart less that of the path's end. It includes the surface's relaxation afterwards, and no barrier to it was searched for.", "eV": {"r²SCAN+rVV10": 0.19, "HSE06-D3(BJ)": 0.22, "rev-vdW-DF2": 0.17, "RPBE": -0.08}, "agreement": "The slab's 3 methods with dispersion agree on the sign, and span 0.05 eV, or 26% of r²SCAN+rVV10's value. RPBE, without dispersion, has the opposite sign to r²SCAN+rVV10.", "zero_point_term_to_add_eV": {"r²SCAN+rVV10": -0.02}}], "rate_constants": {"about": "log₁₀ of rates in s⁻¹ over one saddle at one site, by harmonic transition-state theory. Each takes its method's energies, and r²SCAN+rVV10's quantum vibrations of the atoms that the zero-point terms cover, with those under 50 cm⁻¹ raised to that. The spread is that of the methods with dispersion. It isn't the whole error, since tunnelling, other paths, anharmonic motion and the other atoms' entropy are left out. None is given where a barrier is too low for the theory, or from a molecule that the method binds by under 3kT. They haven't been checked against measurements, and aren't rates of growth or etching.", "tables": [{"of": "From the gas over the saddle. It's for a free site and an ideal gas at 1 Torr, and holds while adsorbed molecules mostly desorb again. None is given where they would mostly fill the site.", "rates": [{"celsius": 400, "log10_per_second": {"r²SCAN+rVV10": null, "HSE06-D3(BJ)": null, "rev-vdW-DF2": 4.2, "RPBE": -5.3}}]}, {"of": "From the adsorbed complex over the saddle. The molecule can desorb instead, so this doesn't rank gases by how readily they react.", "rates": [{"celsius": 100, "log10_per_second": {"r²SCAN+rVV10": 8.2, "HSE06-D3(BJ)": 7.3, "rev-vdW-DF2": 9.2, "RPBE": null}, "spread_in_decades": 1.9}, {"celsius": 200, "log10_per_second": {"r²SCAN+rVV10": 9.1, "HSE06-D3(BJ)": 8.4, "rev-vdW-DF2": 10.0, "RPBE": null}, "spread_in_decades": 1.6}, {"celsius": 300, "log10_per_second": {"r²SCAN+rVV10": 9.8, "HSE06-D3(BJ)": 9.2, "rev-vdW-DF2": 10.5, "RPBE": null}, "spread_in_decades": 1.3}, {"celsius": 400, "log10_per_second": {"r²SCAN+rVV10": 10.2, "HSE06-D3(BJ)": 9.7, "rev-vdW-DF2": 10.8, "RPBE": null}, "spread_in_decades": 1.1}]}, {"of": "Backwards from the path's end over the saddle. The molecule can desorb instead, so this doesn't rank gases by how readily they react.", "rates": [{"celsius": 100, "log10_per_second": {"r²SCAN+rVV10": -8.6, "HSE06-D3(BJ)": -8.8, "rev-vdW-DF2": -8.0, "RPBE": null}, "spread_in_decades": 0.8}, {"celsius": 200, "log10_per_second": {"r²SCAN+rVV10": -4.6, "HSE06-D3(BJ)": -4.8, "rev-vdW-DF2": -4.1, "RPBE": null}, "spread_in_decades": 0.7}, {"celsius": 300, "log10_per_second": {"r²SCAN+rVV10": -1.9, "HSE06-D3(BJ)": -2.1, "rev-vdW-DF2": -1.5, "RPBE": null}, "spread_in_decades": 0.6}, {"celsius": 400, "log10_per_second": {"r²SCAN+rVV10": -0.1, "HSE06-D3(BJ)": -0.2, "rev-vdW-DF2": null, "RPBE": null}}]}]}, "notes": ["HSE06-D3(BJ)'s exact exchange is on VASP's coarser grid (PRECFOCK = Fast). "], "states": {"about": "All of these are r²SCAN+rVV10's, unless a key names another method. An atom's number is its place in the cell, and a bonded neighbour is any atom within about 1.3 times the sum of the covalent radii, which at a saddle can be a mere contact. Energies count from the surface before the step, with any arriving gas far away. An imaginary wavenumber is from DFT's curvature along a direction that the optimiser's model gave, so its size is roughly a lower limit. Stiff vibrations are the harmonic ones above 1300 cm⁻¹, of the atoms around the reacting bonds alone. A slab's gap and edges are those of the whole thin slab at its k-points, surface states and underside included, so they aren't the material's own. Where a molecule has no bound empty level, its LUMO is a state of its box. The dipole is the whole cell's, and is positive where its positive end is on top. Bader's charges are from VASP's smooth valence density, in basins that critic2 found, and in tests lay up to 0.23 e from those of our DFT code (about 6% of Si's, and 10% of H's). ", "in_order": [{"state": "the surface before the step", "is": "a minimum", "lengths_Å": {"O97–H98": 0.97}, "stiff_vibrations_per_cm": [3753], "bonded_neighbours_Å": {"O78": "Hf62 2.00, Hf79 2.15, Hf84 2.16", "O97": "H98 0.97, Hf79 2.15, Hf55 2.18", "H98": "O97 0.97"}, "bader_charges_e": {"O78": -1.31, "O97": -1.31, "H98": 0.63}, "gap_eV": {"r²SCAN+rVV10": 4.26, "HSE06-D3(BJ)": 5.28}, "band_edges_from_the_vacuum_eV": {"r²SCAN+rVV10": {"highest_filled": -5.68, "lowest_empty": -1.43}, "HSE06-D3(BJ)": {"highest_filled": -6.39, "lowest_empty": -1.11}}, "dipole_e_Å": 0.45}, {"state": "the arriving gas", "is": "a molecule of InC₃H₉", "lengths_Å": {"In106–C111": 2.17}, "bonded_neighbours_Å": {"In106": "C107 2.17, C111 2.17, C115 2.17", "C111": "H112 1.09, H113 1.09, H114 1.09, In106 2.17"}, "bader_charges_e": {"In106": 1.19, "C111": -0.28}, "homo_lumo_gap_eV": {"r²SCAN+rVV10": 4.72, "HSE06-D3(BJ)": 5.37}}, {"state": "the adsorbed complex", "is": "a minimum off the path, the lowest that was found with the gas whole, which may lie at another site", "energy_eV": -1.17, "lengths_Å": {"In106–C111": 2.18, "In106–O100": 2.28, "In106–H101": 2.61}, "bonded_neighbours_Å": {"O100": "H101 0.98, Hf71 2.04, In106 2.28", "H101": "O100 0.98", "In106": "C111 2.18, C115 2.19, C107 2.21, O100 2.28", "C111": "H112 1.09, H113 1.09, H114 1.09, In106 2.18"}, "bader_charges_e": {"O100": -1.33, "H101": 0.66, "In106": 1.29, "C111": -0.28, "sum over the atoms from the gas": -0.06}, "gap_eV": {"r²SCAN+rVV10": 3.76, "HSE06-D3(BJ)": 4.64}, "dipole_e_Å": 0.09, "other_bonds_since_the_reactants": "O100–In106 formed"}, {"state": "the path's start", "is": "a minimum", "energy_eV": -1.12, "lengths_Å": {"H98–C111": 1.99, "In106–O97": 3.49, "O97–H98": 0.98, "In106–C111": 2.22, "In106–O78": 2.4}, "other_bonds_since_the_reactants": "Hf24–O51 formed, and O51–Hf55 parted"}, {"state": "the saddle", "is": "a saddle", "energy_eV": -0.72, "lengths_Å": {"H98–C111": 1.4, "In106–O97": 3.18, "O97–H98": 1.25, "In106–C111": 2.41, "In106–O78": 2.25}, "angles_deg": {"O97–H98–C111": 162, "In106–C111–H98": 70, "H98–O97–In106": 39, "C111–In106–O97": 54}, "imaginary_wavenumber_per_cm": 1136, "bonded_neighbours_Å": {"O78": "Hf62 2.06, Hf84 2.25, Hf79 2.25, In106 2.25", "O97": "H98 1.25, Hf79 2.08, Hf55 2.09", "H98": "O97 1.25, C111 1.40", "In106": "C115 2.15, C107 2.17, C111 2.41, O78 2.25", "C111": "H114 1.09, H112 1.10, H113 1.10, H98 1.40, In106 2.41"}, "bader_charges_e": {"O78": -1.35, "O97": -1.3, "H98": 0.45, "In106": 1.34, "C111": -0.35}, "gap_eV": {"r²SCAN+rVV10": 4.32, "HSE06-D3(BJ)": 5.28}, "dipole_e_Å": 0.44, "other_bonds_since_the_reactants": "Hf24–O51 formed, and O51–Hf55 parted"}, {"state": "the path's end", "is": "a minimum", "energy_eV": -2.28, "lengths_Å": {"H98–C111": 1.09, "In106–O97": 2.18, "O97–H98": 2.48, "In106–C111": 3.58, "In106–O78": 2.26}, "bonded_neighbours_Å": {"O78": "Hf62 2.04, Hf84 2.24, Hf79 2.29, In106 2.26", "O97": "Hf55 2.08, Hf79 2.09, In106 2.18", "H98": "C111 1.09", "In106": "C115 2.14, C107 2.17, O97 2.18, O78 2.26", "C111": "H112 1.09, H98 1.09, H114 1.09, H113 1.09"}, "bader_charges_e": {"O78": -1.35, "O97": -1.31, "H98": 0.05, "In106": 1.4, "C111": 0.01}, "gap_eV": {"r²SCAN+rVV10": 4.3, "HSE06-D3(BJ)": 5.24}, "dipole_e_Å": 0.49, "other_bonds_since_the_reactants": "O51–Hf55 parted"}, {"state": "the surface after the step", "is": "a minimum", "lengths_Å": {"In106–O97": 2.18, "In106–O78": 2.25}, "bonded_neighbours_Å": {"O78": "Hf62 2.04, Hf84 2.23, Hf79 2.30, In106 2.25", "O97": "Hf55 2.08, Hf79 2.09, In106 2.18", "In106": "C115 2.14, C107 2.17, O97 2.18, O78 2.25"}, "bader_charges_e": {"O78": -1.35, "O97": -1.31, "In106": 1.4}, "gap_eV": {"r²SCAN+rVV10": 4.3, "HSE06-D3(BJ)": 5.23}, "band_edges_from_the_vacuum_eV": {"r²SCAN+rVV10": {"highest_filled": -5.74, "lowest_empty": -1.44}, "HSE06-D3(BJ)": {"highest_filled": -6.45, "lowest_empty": -1.22}}, "dipole_e_Å": 0.47, "other_bonds_since_the_reactants": "O51–Hf55 parted"}, {"state": "the leaving gas", "is": "a molecule of CH₄", "lengths_Å": {"H98–C111": 1.09}, "bonded_neighbours_Å": {"H98": "C111 1.09", "C111": "H98 1.09, H114 1.09, H112 1.09, H113 1.09"}, "bader_charges_e": {"H98": 0.0, "C111": 0.06}, "homo_lumo_gap_eV": {"r²SCAN+rVV10": 9.67, "HSE06-D3(BJ)": 10.15}}]}, "structures": {"about": "Positions in Å of the reacting groups and the atoms that hold them, with the vacuum along +z. The slab is periodic in its plane, so two bonded atoms may be printed a cell apart. The minima and saddles are r²SCAN+rVV10's.", "the path's start": "Hf55 4.23 4.87 16.86; Hf62 -0.81 5.14 14.59; O78 0.74 5.01 15.95; Hf79 1.89 3.32 15.10; Hf84 1.92 6.85 15.39; O97 2.72 3.34 17.09; H98 2.14 3.44 17.86; In106 -0.21 4.90 18.14; C107 -1.73 3.40 17.59; H108 -2.53 3.78 16.95; H109 -2.16 3.04 18.53; H110 -1.27 2.54 17.10; C111 1.26 4.01 19.55; H112 1.45 2.93 19.51; H113 0.73 4.18 20.50; H114 2.21 4.54 19.64; C115 -0.55 6.99 18.60; H116 0.08 7.64 17.99; H117 -1.59 7.27 18.43; H118 -0.31 7.17 19.66", "the saddle": "Hf55 4.17 4.85 16.88; Hf62 -0.82 5.14 14.57; O78 0.72 5.05 15.93; Hf79 1.91 3.31 15.14; Hf84 1.93 6.86 15.36; O97 2.64 3.43 17.08; H98 1.97 3.66 18.11; In106 -0.07 4.78 18.02; C107 -1.32 3.06 17.59; H108 -2.05 3.27 16.80; H109 -1.86 2.76 18.49; H110 -0.69 2.22 17.27; C111 1.62 3.84 19.45; H112 2.04 2.84 19.64; H113 0.75 3.89 20.12; H114 2.34 4.58 19.79; C115 -0.26 6.78 18.79; H116 0.25 7.48 18.13; H117 -1.31 7.07 18.84; H118 0.18 6.84 19.79", "the path's end": "Hf55 4.14 4.83 16.88; Hf62 -0.82 5.15 14.59; O78 0.72 5.07 15.93; Hf79 1.92 3.30 15.11; Hf84 1.93 6.85 15.35; O97 2.55 3.51 17.09; H98 2.79 2.04 19.08; In106 0.70 4.18 18.01; C107 -0.74 2.61 17.61; H108 -1.51 2.96 16.92; H109 -1.23 2.28 18.54; H110 -0.24 1.74 17.17; C111 2.21 1.47 19.80; H112 2.83 0.70 20.26; H113 1.35 1.00 19.30; H114 1.84 2.13 20.58; C115 1.09 5.62 19.54; H116 0.78 6.61 19.19; H117 0.54 5.39 20.46; H118 2.17 5.63 19.75"}, "run_times": ["search for the step's paths with the learned potential PET-MAD and D3(BJ) (118 atoms): 4,105 s on 16 vCPUs (Intel Xeon).", "first guesses at the step's saddles with the learned potential PET-MAD and D3(BJ) (118 atoms): 454 s on 16 vCPUs (AMD EPYC).", "searches for saddles and their ends with a learned potential, and not DFT, 3 runs (118 atoms): 20 to 110 s each on one shared H100.", "turning groups about their bonds, with no energies: 2 s on 4 vCPUs (AMD EPYC).", "relaxations with a learned potential, and not DFT, 2 runs (113 to 118 atoms): 41 to 48 s each on one shared H100.", "checks of the proposed structures with the learned potential PET-MAD and D3(BJ), 2 runs (118 atoms): 50 to 247 s each on 8 vCPUs (AMD EPYC, Intel Xeon).", "r²SCAN+rVV10 relaxation in VASP, with the learned potential PET-MAD choosing the steps, 10 runs (105 to 118 atoms): 335 to 1,193 s each on 32 vCPUs (AMD EPYC, Intel Xeon).", "r²SCAN+rVV10 single point in VASP, after a rough start in RPBE, 13 runs (105 to 118 atoms): 255 to 502 s each on 32 vCPUs (AMD EPYC, Intel Xeon).", "r²SCAN+rVV10 relaxation of a molecule in VASP, with the learned potential PET-MAD choosing the steps, 3 runs (5 to 13 atoms): 74 to 1,842 s each on 8 vCPUs (AMD EPYC, Intel Xeon).", "r²SCAN+rVV10 single point of a molecule in VASP, after a rough start in RPBE, 3 runs (5 to 13 atoms): 78 to 201 s each on 8 vCPUs (AMD EPYC).", "r²SCAN+rVV10 search for saddles and their ends in VASP, with the learned potential PET-MAD choosing the steps (118 atoms): 16,628 s on 32 vCPUs (AMD EPYC).", "search for the lowest product with the learned potential PET-MAD and D3(BJ) (118 atoms): 696 s on 16 vCPUs (AMD EPYC).", "rev-vdW-DF2 single point in VASP, after a rough start in RPBE, 6 runs (105 to 118 atoms): 322 to 522 s each on 16 vCPUs (AMD EPYC, Intel Xeon).", "RPBE single point in VASP, after a rough start in RPBE, 6 runs (105 to 118 atoms): 215 to 428 s each on 16 vCPUs (AMD EPYC, Intel Xeon).", "HSE06-D3(BJ) single point in VASP, after a rough start in RPBE, 6 runs (105 to 118 atoms): 869 to 1,897 s each on 32 vCPUs (AMD EPYC, Intel Xeon).", "rev-vdW-DF2 single point of a molecule in VASP, after a rough start in RPBE, 2 runs (5 to 13 atoms): 31 to 94 s each on 8 vCPUs (AMD EPYC, Intel Xeon).", "RPBE single point of a molecule in VASP, after a rough start in RPBE, 2 runs (5 to 13 atoms): 16 to 39 s each on 8 vCPUs (AMD EPYC).", "HSE06-D3(BJ) single point of a molecule in VASP, after a rough start in RPBE, 2 runs (5 to 13 atoms): 20 to 58 s each on 8 vCPUs (AMD EPYC, Intel Xeon).", "r²SCAN+rVV10 force constants by finite differences in VASP, 5 runs (105 to 118 atoms): 4,154 to 13,459 s each on 32 vCPUs (AMD EPYC).", "r²SCAN+rVV10 force constants by finite differences in VASP, 2 runs (5 to 13 atoms): 515 to 3,836 s each on 8 vCPUs (AMD EPYC, Intel Xeon)."]}